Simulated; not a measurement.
{"formula": "Rb2Sb4S7", "space_group": "P2_1/c", "property": "Mössbauer parameters", "of": {"nucleus": "121Sb"}, "method": {"name": "r²SCAN+rVV10", "program": "dft", "known_error": "In our tests its isomer shifts missed 16 measured ones by 0.5 mm/s on average, and its quadrupole couplings missed 83 measured ones of various elements, three of them Sb's, by 10% in the median."}, "notes": ["The parameters are for atoms at rest. Velocities are for the γ ray of 37.13 keV. The coupling is eQVzz, for the ground level's tabulated quadrupole moment Q of −543 mb (Stone, IAEA, INDC(NDS)-0833, 2021). A site's number counts its element's sites in the structure's order.", "The isomer shift is against InSb, from the density at the nucleus by a straight line that is fitted to the measured shifts of 16 sites. In our tests that line put InSb itself at +0.47 mm/s, and not at zero. How well it ranks similar crystals hasn't been tested.", "Spin–orbit coupling is left out, which can move the gradients at and beside Sb. In our tests it moved some heavy elements' by next to nothing, and Bi's in Bi₂Se₃ by over half.", "The remaining notes are on the crystal's structure and ground state.", "A real form can lie above another if it is made at high pressure or temperature. DFT can also misrank two forms, as r²SCAN puts rutile above anatase, and hcp Co above bcc.", "The gap in r²SCAN+rVV10 is typically 20 to 30% too narrow, by our tests."], "caution": "The crystal's structure or ground state is in some doubt; see the notes after the results.", "values": {"sites": {"Sb1": {"isomer_shift_mm_per_s": -3.88, "quadrupole_coupling_mm_per_s": 11.05, "Vzz_1e21_V_per_m2": -25.2, "asymmetry": 0.44, "Vzz_axis": "at 38° to its shortest bond (to S)"}, "Sb2": {"isomer_shift_mm_per_s": -4.03, "quadrupole_coupling_mm_per_s": 10.57, "Vzz_1e21_V_per_m2": -24.1, "asymmetry": 0.34, "Vzz_axis": "at 37° to its shortest bond (to S)"}}, "mean_isomer_shift_mm_per_s": -3.96}, "structure": {"cell": {"a": 7.079, "b": 12.321, "c": 10.706, "beta": 128.38}, "sites": [["Rb", "4e", 0.1465, 0.0637, 0.3509], ["Sb", "4e", 0.3296, 0.1549, 0.0511], ["Sb", "4e", 0.4063, 0.6362, 0.6522], ["S", "2a", 0, 0, 0], ["S", "4e", 0.1723, 0.2284, 0.6494], ["S", "4e", 0.3188, 0.7003, 0.8261], ["S", "4e", 0.382, 0.5375, 0.2168]], "relaxed_in": "r²SCAN+rVV10", "starting_structure": "a measured one from the Crystallography Open Database"}, "ground_state": {"method": "r²SCAN+rVV10", "program": "dft", "energy_above_hull_meV_per_atom": 6, "magnetic_order": "none"}, "notes_on_the_results": {"notes": ["By Löwdin's projections, Sb1's valence shell holds 1.77 s and 2.51 p electrons, of which the p orbital along the axis of Vzz holds 1.00 electrons, and the two across it 0.76 each on average; Sb2's valence shell holds 1.78 s and 2.48 p electrons, of which the p orbital along the axis of Vzz holds 0.99 electrons, and the two across it 0.75 each on average. These counts move charge from anions to cations, so they compare only between sites with like neighbours, and to about 0.03 electron. In our tests such counts followed large changes of a gradient, but not always those of about 10%. In a few test crystals an s electron was worth about −19 mm/s of shift, and a p electron +1.", "The remaining notes are on the crystal's structure and ground state.", "The crystal lies 6 meV per atom above another structure of this formula, one built by analogy with a form of K₂Sb₄S₇, in space group C2/c."]}, "run_times": {"this_property": ["r²SCAN+rVV10 single point with electric field gradients (26 atoms, 60 k-points): 20 s on 16 vCPUs (AMD EPYC).", "r²SCAN+rVV10 single point (26 atoms, 60 k-points): 31 s on 16 vCPUs (AMD EPYC).", "Together these used 14 vCPU-minutes."]}}